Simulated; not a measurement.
{"formula": "CeIrSi2", "space_group": "Cmcm", "property": "electron–phonon coupling and superconductivity", "method": {"name": "An attempt at harmonic phonons and their coupling to the electrons by linear response in r²SCAN, without spin–orbit coupling, and then at the isotropic Eliashberg equations, with an assumed μ* of 0.13, the conventional value (arXiv:cond-mat/9604124), which we take at the phonons' root mean square energy", "program": "dft", "known_error": "In our tests on 39 superconductors it gave 0.3 to 5.5 times the measured transition temperature, and typically 1.3 times, on 20 its λ was typically 1.5 times the value inferred from experiment, and a few metals that hardly superconduct, or don't, got transitions of up to 12 K, but no crystal in those tests has f electrons among its bands."}, "notes": ["The remaining notes are on the crystal's structure and ground state.", "r²SCAN leaves the 4f electron of trivalent Ce at the Fermi level, which can make an insulator a metal. A partly filled 4f shell has several states in r²SCAN, and a calculation can end in one that is up to 0.1 eV per atom above the lowest.", "r²SCAN can give a metal moments that are too large, or that the real one lacks, and can choose the wrong order."], "caution": "Some of these results are doubtful; see the notes after them.", "values": {"electron_phonon_coupling_lambda": null, "superconducting_temperature_K": null}, "structure": {"cell": {"a": 4.221, "b": 16.814, "c": 4.188}, "sites": [["Ce", "4c", 0, 0.1068, 0.25], ["Ir", "4c", 0, 0.3222, 0.25], ["Si", "4c", 0, 0.4625, 0.25], ["Si", "4c", 0, 0.7503, 0.25]], "relaxed_in": "r²SCAN", "starting_structure": "a calculated one from the Materials Project"}, "ground_state": {"method": "r²SCAN", "program": "dft", "energy_above_hull_meV_per_atom": 8, "magnetic_order": "antiferromagnetic"}, "notes_on_the_results": {"notes": ["No value is given. The ground state has moments, which a run in PBEsol didn't keep, and this calculation is of the crystal without them.", "The run's numbers follow all the same. They may be far off.", "The DFT code relaxed the crystal again in r²SCAN, where its volume is 1.1% smaller. Linear response gave its harmonic phonons and their coupling to the electrons, on a mesh that stands for a supercell 13 Å wide. The electrons' smearing of 0.4 eV, with which the phonons were calculated, can hide a weak charge-density wave. For the sums over the Fermi surface, the phonons and their coupling were interpolated onto a much denser mesh.", "Coupling: λ = 0.28, with 0.89 states per eV per atom at r²SCAN's Fermi level. The phonons that couple have a logarithmic mean of 16.9 meV and a root mean square of 22.9 meV, so λ⟨ω²⟩ = 147 meV². That product goes inversely as the mass of the atoms that move, so it weighs light atoms most, and compares the strength of scattering only between crystals of like masses. The highest phonon is 50.2 meV.", "Phonons under 14.6 meV give half of λ. By wavevector, the 40% of the zone that couples most strongly gives half. The three lowest of the 24 branches give 20%. By the atoms that move, Ce gives 0.08, Ir gives 0.08 and Si gives 0.12.", "Transition: the isotropic Eliashberg equations give none down to 0.1 K with an assumed repulsion of μ* = 0.13, or even 0.10.", "The coupling makes the electrons 1 + λ = 1.28 times as heavy, and with that their heat capacity over the temperature is γ = 10.76 mJ/(mol K²) per formula unit. The bands alone give a plasma energy of E = 2.8 eV and a Fermi speed of v = 0.25 × 10⁶ m/s, in the mean over directions. With no isotropic transition, no gap, penetration depth or coherence length is given.", "With an eighth of the points on the mesh for the Fermi surface, λ comes out within 1%. The density of states on the mesh for the Fermi surface is 5% above the converged one, so λ is probably about as much too high. The figure that is given for the states at the Fermi level is the converged one, and not the mesh's. The phonons' own mesh wasn't refined. The phonons were calculated directly at none of the wavevectors that would double the primitive cell, so an instability there could be missed.", "r²SCAN treats the f electrons of Ce as ordinary band electrons, which is wrong where they are nearly localised. Their repulsion, which is left out, makes them heavier, and can break pairs or bind them without phonons, so the real heat capacity and transition may be quite different. Spin–orbit coupling is left out, which may matter with Ce and Ir."]}, "run_times": {"this_property": ["r²SCAN single point, 2 runs (8 atoms): 6 s (64 k-points) and 25 s (576 k-points) on 4 vCPUs.", "r²SCAN relaxation (8 atoms, 280 k-points, 5 steps): 8 s on 16 vCPUs (Intel Xeon).", "r²SCAN DFPT electron–phonon coupling with its ground state, Boltzmann resistivity and Eliashberg equations (8 atoms, 405 k-points, 15-point q-mesh, 7,680-point fine k- and q-mesh): 34 min on 60 vCPUs (Intel Xeon).", "Together these used 34 vCPU-hours."]}}